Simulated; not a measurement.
{"formula": "Sr2Al(CO3)F5", "space_group": "P2_1/c", "property": "phonon spectrum", "method": {"name": "harmonic phonons by finite displacements in r²SCAN", "program": "The DFT code for the forces and phonopy 4.13 for the interpolation, with our own scripts for the force constants and sums", "known_error": "In our tests of r²SCAN on insulators without moments, the highest optical frequency at Γ, without any longitudinal shift, was typically 1.3% from the measured one (91 crystals) and the entropy at 298 K 1.2% (62), with nine in ten within about 6 and 4%, but one soft polar mode was 30% too low."}, "notes": ["The force constants are from frozen waves at 8 distinct wavevectors, on a superlattice that is at least 10 Å across.", "The LO–TO splitting is from Born charges and ε∞ found by perturbation theory with r²SCAN.", "The optical frequencies at Γ are without the shift of the longitudinal modes.", "The sums over the modes are given whether or not the crystal survives to each temperature, and leave out anharmonicity and thermal expansion.", "An instability between the calculated wavevectors could be missed, as could a weak one to a uniform strain.", "The Debye temperature is that of a Debye spectrum with the same mean frequency, and can lie far from the usual one, which rests on the sound waves.", "The dispersion's lines are in the reciprocal axes of the conventional cell, and run from Γ up to the wave that doubles the primitive cell. A point with * is interpolated, which is least sure for the lowest branches, and can make a real mode imaginary. At ζ = 0 the longitudinal modes have their shift for that direction. Only the lowest and the highest modes are listed, and … stands for the rest.", "Wavevectors q are in the reciprocal axes of the conventional cell.", "The remaining notes are on the crystal's structure and ground state.", "The gap in r²SCAN is typically 20 to 30% too narrow, by our tests."], "structure": {"cell": {"a": 5.466, "b": 8.672, "c": 13.449, "beta": 105.09}, "sites": [["Sr", "4e", 0.1936, 0.1099, 0.4023], ["Sr", "4e", 0.1949, 0.6394, 0.4112], ["Al", "4e", 0.3016, 0.6286, 0.6685], ["C", "4e", 0.3254, 0.1254, 0.6403], ["O", "4e", 0.0905, 0.1214, 0.589], ["O", "4e", 0.3808, 0.1298, 0.7391], ["O", "4e", 0.4971, 0.1247, 0.5906], ["F", "4e", 0.0115, 0.1285, 0.9304], ["F", "4e", 0.1706, 0.7251, 0.2336], ["F", "4e", 0.1762, 0.0277, 0.2266], ["F", "4e", 0.3884, 0.722, 0.0893], ["F", "4e", 0.4086, 0.0073, 0.0869]], "relaxed_in": "r²SCAN", "starting_structure": "a measured one from the Crystallography Open Database"}, "values": {"has_imaginary_modes": false, "highest_frequency_cm-1": 1543, "optical_frequencies_at_gamma_cm-1": [46, 52, 57, 65, 71, 72, 79, 81, 96, 96, 98, 112, 117, 117, 119, 122, 126, 129, 130, 130, 133, 134, 136, 139, 140, 141, 143, 153, 159, 160, 160, 161, 163, 166, 171, 174, 174, 175, 178, 179, 180, 184, 184, 192, 193, 195, 197, 198, 200, 214, 215, 221, 229, 236, 239, 241, 243, 246, 246, 248, 250, 251, 252, 252, 253, 265, 269, 275, 277, 298, 300, 303, 310, 317, 318, 319, 323, 324, 328, 331, 331, 334, 336, 340, 345, 380, 382, 389, 391, 391, 396, 397, 401, 407, 413, 415, 422, 427, 428, 431, 432, 479, 496, 497, 516, 542, 547, 548, 550, 596, 597, 601, 616, 617, 634, 639, 645, 705, 705, 707, 708, 752, 753, 754, 754, 856, 856, 859, 859, 1105, 1105, 1105, 1105, 1425, 1426, 1445, 1446, 1483, 1498, 1500, 1541], "highest_longitudinal_frequency_at_gamma_cm-1": 1543, "frequencies_at_zone_boundary_cm-1": {"q = (0, 0, 1/2)": [26, 26, 38, 38, 62, 62, 74, 74, 81, 81, 83, 83, 98, 98, 104, 104, 116, 116, 118, 118, 125, 125, 130, 130, 137, 137, 141, 141, 145, 145, 151, 151, 163, 163, 168, 168, 169, 169, 172, 172, 177, 177, 180, 180, 182, 182, 194, 194, 200, 200, 213, 213, 223, 223, 228, 228, 238, 238, 243, 243, 246, 246, 249, 249, 252, 252, 253, 253, 267, 267, 275, 275, 298, 298, 306, 306, 318, 318, 321, 321, 327, 327, 331, 331, 338, 338, 341, 341, 381, 381, 391, 391, 393, 393, 402, 402, 410, 410, 419, 419, 428, 428, 434, 434, 494, 494, 514, 514, 547, 547, 549, 549, 599, 599, 615, 615, 639, 639, 642, 642, 705, 705, 707, 707, 752, 752, 754, 754, 856, 856, 859, 859, 1105, 1105, 1105, 1105, 1426, 1426, 1445, 1445, 1499, 1499, 1542, 1542], "q = (0, 1/2, 0)": [41, 41, 60, 60, 72, 72, 80, 80, 87, 87, 94, 94, 98, 98, 99, 99, 106, 106, 117, 117, 126, 126, 130, 130, 140, 140, 140, 140, 148, 148, 151, 151, 159, 159, 165, 165, 172, 172, 173, 173, 176, 176, 181, 181, 187, 187, 192, 192, 192, 192, 197, 197, 214, 214, 224, 224, 242, 242, 246, 246, 248, 248, 252, 252, 254, 254, 265, 265, 268, 268, 277, 277, 300, 300, 303, 303, 317, 317, 322, 322, 330, 330, 333, 333, 334, 334, 338, 338, 377, 377, 390, 390, 394, 394, 397, 397, 413, 413, 420, 420, 431, 431, 433, 433, 483, 483, 511, 511, 544, 544, 551, 551, 597, 597, 612, 612, 640, 640, 658, 658, 705, 705, 707, 707, 752, 752, 754, 754, 857, 857, 862, 862, 1105, 1105, 1105, 1105, 1426, 1426, 1445, 1445, 1487, 1487, 1516, 1516], "q = (1/2, 0, 0)": [50, 57, 58, 60, 74, 78, 78, 81, 86, 87, 92, 95, 98, 100, 104, 105, 114, 115, 117, 121, 121, 125, 127, 128, 134, 136, 138, 147, 147, 150, 153, 154, 156, 157, 163, 163, 164, 166, 172, 172, 175, 180, 183, 183, 190, 192, 192, 194, 198, 202, 202, 203, 212, 212, 220, 223, 234, 234, 238, 242, 244, 245, 247, 249, 249, 258, 258, 259, 269, 277, 279, 283, 292, 300, 304, 306, 313, 313, 320, 323, 327, 327, 330, 331, 343, 347, 347, 349, 376, 384, 386, 396, 396, 398, 401, 401, 409, 416, 417, 419, 425, 426, 440, 449, 487, 504, 504, 524, 543, 547, 547, 548, 595, 604, 606, 609, 616, 618, 624, 642, 705, 706, 708, 708, 753, 754, 755, 757, 856, 856, 857, 857, 1104, 1105, 1105, 1105, 1457, 1468, 1474, 1476, 1485, 1490, 1491, 1510], "q = (1/2, 1/2, 0)": [54, 54, 64, 64, 72, 72, 83, 83, 88, 88, 93, 93, 104, 104, 109, 109, 116, 116, 122, 122, 124, 124, 136, 136, 141, 141, 142, 142, 147, 147, 148, 148, 157, 157, 164, 164, 166, 166, 170, 170, 171, 171, 178, 178, 187, 187, 190, 190, 195, 195, 201, 201, 212, 212, 221, 221, 234, 234, 242, 242, 247, 247, 249, 249, 251, 251, 261, 261, 271, 271, 280, 280, 296, 296, 306, 306, 313, 313, 316, 316, 331, 331, 336, 336, 343, 343, 348, 348, 377, 377, 392, 392, 397, 397, 400, 400, 420, 420, 424, 424, 424, 424, 434, 434, 492, 492, 516, 516, 545, 545, 547, 547, 598, 598, 607, 607, 625, 625, 635, 635, 706, 706, 708, 708, 754, 754, 755, 755, 857, 857, 857, 857, 1105, 1105, 1105, 1105, 1464, 1464, 1472, 1472, 1487, 1487, 1496, 1496], "q = (1/2, 1/2, 1/2)": [55, 55, 65, 65, 71, 71, 75, 75, 88, 88, 97, 97, 103, 103, 112, 112, 118, 118, 124, 124, 129, 129, 135, 135, 138, 138, 143, 143, 146, 146, 152, 152, 158, 158, 159, 159, 161, 161, 166, 166, 168, 168, 182, 182, 192, 192, 193, 193, 196, 196, 198, 198, 211, 211, 221, 221, 235, 235, 239, 239, 248, 248, 249, 249, 255, 255, 260, 260, 274, 274, 274, 274, 297, 297, 310, 310, 315, 315, 315, 315, 332, 332, 334, 334, 343, 343, 344, 344, 379, 379, 391, 391, 398, 398, 399, 399, 420, 420, 422, 422, 425, 425, 433, 433, 498, 498, 512, 512, 545, 545, 547, 547, 600, 600, 606, 606, 623, 623, 636, 636, 707, 707, 707, 707, 754, 754, 755, 755, 857, 857, 857, 857, 1105, 1105, 1105, 1105, 1464, 1464, 1472, 1472, 1488, 1488, 1494, 1494], "q = (1/2, 0, 1/2)": [56, 56, 58, 58, 72, 72, 79, 79, 84, 84, 93, 93, 101, 101, 106, 106, 112, 112, 121, 121, 125, 125, 131, 131, 136, 136, 148, 148, 151, 151, 153, 153, 154, 154, 162, 162, 162, 162, 166, 166, 171, 171, 186, 186, 192, 192, 195, 195, 196, 196, 206, 206, 213, 213, 221, 221, 236, 236, 237, 237, 246, 246, 248, 248, 254, 254, 259, 259, 273, 273, 278, 278, 298, 298, 307, 307, 313, 313, 322, 322, 326, 326, 335, 335, 340, 340, 345, 345, 378, 378, 394, 394, 397, 397, 401, 401, 412, 412, 419, 419, 424, 424, 445, 445, 498, 498, 513, 513, 545, 545, 548, 548, 597, 597, 609, 609, 617, 617, 635, 635, 707, 707, 707, 707, 753, 753, 756, 756, 856, 856, 857, 857, 1105, 1105, 1105, 1105, 1460, 1460, 1476, 1476, 1490, 1490, 1500, 1500], "q = (0, 1/2, 1/2)": [65, 65, 66, 66, 73, 73, 75, 75, 87, 87, 91, 91, 96, 96, 97, 97, 110, 110, 112, 112, 120, 120, 124, 124, 137, 137, 142, 142, 143, 143, 149, 149, 160, 160, 163, 163, 175, 175, 176, 176, 179, 179, 181, 181, 189, 189, 191, 191, 194, 194, 201, 201, 217, 217, 221, 221, 243, 243, 246, 246, 248, 248, 251, 251, 255, 255, 264, 264, 268, 268, 278, 278, 298, 298, 300, 300, 317, 317, 321, 321, 331, 331, 332, 332, 334, 334, 338, 338, 378, 378, 389, 389, 394, 394, 397, 397, 412, 412, 420, 420, 433, 433, 434, 434, 496, 496, 504, 504, 547, 547, 548, 548, 597, 597, 611, 611, 640, 640, 657, 657, 705, 705, 707, 707, 752, 752, 754, 754, 858, 858, 860, 860, 1105, 1105, 1105, 1105, 1426, 1426, 1445, 1445, 1498, 1498, 1510, 1510]}, "dispersion_cm-1": {"(ζ, 0, 0)": {"ζ = 0": [0, 0, 0, 46, 52, 57, 65, 71, 72, 79, 81, 96, 96, 98, 112, 117, 117, "…", 1476, 1498, 1500, 1502, 1541], "ζ = 1/4*": [49, 53, 57, 57, 63, 69, 72, 78, 82, 84, 88, 90, 92, 93, 110, "…", 1476, 1490, 1493, 1498, 1523], "ζ = 1/2": [50, 57, 58, 60, 75, 78, 79, 81, 86, 87, 92, 95, 98, 100, 104, "…", 1476, 1485, 1490, 1491, 1510]}, "(0, ζ, 0)": {"ζ = 0": [0, 0, 0, 46, 53, 57, 65, 71, 72, 80, 81, 96, 98, 100, 112, 117, 117, "…", 1446, 1483, 1498, 1500, 1541], "ζ = 1/4*": [21, 32, 45, 53, 60, 69, 70, 73, 77, 81, 87, 89, 100, 106, 109, 109, "…", 1445, 1484, 1493, 1505, 1532], "ζ = 1/2": [41, 41, 60, 60, 73, 73, 80, 80, 87, 87, 94, 94, 98, 98, 99, 99, 106, 106, 117, 117, 126, 126, 131, 131, 140, 140, 140, 140, 148, 148, "…", 1105, 1105, 1426, 1426, 1445, 1445, 1487, 1487, 1516, 1516]}, "(0, 0, ζ)": {"ζ = 0": [0, 0, 0, 46, 52, 57, 65, 71, 72, 79, 81, 96, 96, 98, 112, 117, 117, "…", 1446, 1498, 1500, 1541, 1543], "ζ = 1/4*": [14, 19, 39, 41, 50, 61, 65, 71, 73, 76, 87, 92, 98, 102, 107, "…", 1446, 1498, 1500, 1541, 1543], "ζ = 1/2": [26, 26, 38, 38, 62, 62, 74, 74, 81, 81, 83, 83, 97, 97, 104, 104, 116, 116, 118, 118, 125, 125, 130, 130, 137, 137, 141, 141, 145, 145, "…", 1105, 1105, 1105, 1105, 1426, 1426, 1445, 1445, 1499, 1499, 1542, 1542]}}, "density_of_states": {"bin_width_cm-1": 100, "percent_of_modes": [9, 26, 17, 15, 7, 5, 4, 6, 3, 0, 0, 3, 0, 0, 5, 1]}, "mean_frequency_cm-1": 405, "mean_frequency_by_element_cm-1": {"Sr": 138, "Al": 463, "C": 1018, "O": 517, "F": 310}, "debye_temperature_of_the_mean_frequency_K": 777, "widest_gap_cm-1": 319, "branch_groups": [{"branches": 72, "range_cm-1": [0, 283], "kinetic_energy_percent": {"F": 37, "Sr": 33, "O": 25}}, {"branches": 16, "range_cm-1": [292, 349], "kinetic_energy_percent": {"F": 74, "O": 19}}, {"branches": 16, "range_cm-1": [376, 449], "kinetic_energy_percent": {"F": 87, "Al": 10}}, {"branches": 4, "range_cm-1": [479, 533], "kinetic_energy_percent": {"Al": 60, "F": 22, "O": 14}}, {"branches": 4, "range_cm-1": [542, 572], "kinetic_energy_percent": {"F": 91}}, {"branches": 8, "range_cm-1": [595, 661], "kinetic_energy_percent": {"Al": 56, "F": 42}}, {"branches": 4, "range_cm-1": [704, 709], "kinetic_energy_percent": {"O": 91}}, {"branches": 4, "range_cm-1": [750, 758], "kinetic_energy_percent": {"O": 88}}, {"branches": 4, "range_cm-1": [856, 862], "kinetic_energy_percent": {"C": 78, "O": 22}}, {"branches": 4, "range_cm-1": [1104, 1106], "kinetic_energy_percent": {"O": 99}}, {"branches": 8, "range_cm-1": [1425, 1543], "kinetic_energy_percent": {"C": 73, "O": 27}}], "zero_point_energy_meV_per_atom": 75.3, "vibrational_free_energy_meV_per_atom": {"50 K": 75, "100 K": 73, "200 K": 63, "298 K": 45, "600 K": -45, "1000 K": -217}, "vibrational_entropy_J_per_K_mol_atoms": {"50 K": 1.6, "100 K": 5.7, "200 K": 14.1, "298 K": 20.9, "600 K": 35.3, "1000 K": 47.1}, "isochoric_heat_capacity_J_per_K_mol_atoms": {"50 K": 3.5, "100 K": 8.8, "200 K": 15.3, "298 K": 18.5, "600 K": 22.4, "1000 K": 23.8}, "isochoric_specific_heat_at_298_K_J_per_g_K": 0.62, "mean_on_site_force_constant_N_per_m": {"Sr": 119, "Al": 396, "C": 909, "O": 403, "F": 133}, "rms_displacement_along_one_axis_at_298_K_Å": {"Sr": 0.089, "Al": 0.081, "C": 0.087, "O": 0.105, "F": 0.118}, "rms_displacement_along_one_axis_at_0_K_Å": {"Sr": 0.041, "Al": 0.045, "C": 0.052, "O": 0.062, "F": 0.064}, "rms_displacement_by_axis_at_298_K_Å": {"Sr": {"a": 0.089, "b": 0.092, "c": 0.087}, "Al": {"a": 0.079, "b": 0.09, "c": 0.073}, "C": {"a": 0.081, "b": 0.096, "c": 0.087}, "O": {"a": 0.088, "b": 0.129, "c": 0.096}, "F": {"a": 0.123, "b": 0.128, "c": 0.106}}}, "ground_state": {"method": "r²SCAN", "program": "dft", "energy_above_hull_meV_per_atom": 0, "magnetic_order": "none"}, "notes_on_the_results": {"notes": ["The zone's boundary is listed only where a wave doubles the cell. The softest mode there has 51% of its kinetic energy on Sr, 26% on F and 13% on O, and moves the atoms mostly along b."]}, "run_times": {"this_property": ["r²SCAN single point, 329 runs: from 24 s (48 atoms, 32 k-points) to 1.8 min (96 atoms, 16 k-points) on 16 vCPUs (AMD EPYC), summing to 5.5 h.", "r²SCAN DFPT permittivity and Born charges with their ground state (48 atoms, 20 k-points, further k-points of its own for the field's response): 40 s on 16 vCPUs (AMD EPYC).", "phonopy, phonon spectrum and thermal properties from given force constants (48 atoms): 43 s on 4 vCPUs (Intel Xeon).", "phonopy, phonon density of states from given force constants (48 atoms): 5 s on 4 vCPUs (Intel Xeon).", "phonopy, phonon dispersion from given force constants (48 atoms): 3 s on 4 vCPUs (Intel Xeon).", "Together these used 88 vCPU-hours."]}}